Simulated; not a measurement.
{"step": "O3* → O2* + O*", "covered_by": "(MeCp)*, 3 in the cell, or 1.9 a nm²", "abbreviations": {"MeCp": "methylcyclopentadienyl, C6H7"}, "face": "Ru(0001)", "about": "Part of a network of reactions for the thermal atomic layer deposition of Ru on itself. The slab was cut from the crystal at rev-vdW-DF2's lattice (a = 2.711, c = 4.276 Å), and is 6.4 Å thick, with its lowest 50% of atoms held. In rev-vdW-DF2's tests of this slab with Cl, CO and an adatom, a finer k-mesh than the energies' moved an energy of adsorption by up to 0.01 eV (0.5%), a wider cell (where the site was the same) by 0.01 eV (0.6%), and more held layers by 0.07 eV (3.3%), where the percentages are of those energies' mean size.", "method": "Plane-wave PAW DFT in our DFT code. rev-vdW-DF2 made the structures and vibrations, from starts that learned potentials proposed, and r²SCAN+rVV10, optB88-vdW and RPBE are single points on those structures. optB88-vdW is close kin to rev-vdW-DF2, so their agreement shows little. RPBE has no dispersion, so it binds large fragments too weakly, to the slab and to each other. A star marks what is adsorbed. Energies are electronic, with no zero-point energy unless they say so. PET-MAD ran with D3 dispersion. The slab is Ru100, with its lowest 50 atoms held, in a cell of 1.59 nm² by 22.5 Å, with a dipole correction. Its k-mesh is 2×2 shifted for structures and 3×3 shifted for energies, which are extrapolated from a Gaussian smearing of 0.2 eV. Each energy had a search for lower electronic states. rev-vdW-DF2's also tested for a magnet, and the other methods have spin only where it found one. In a bond or a structure the slab's atoms are marked (s) and the layer's (l), and z is from the slab's highest atom under the layer alone. Atoms count as bonded within 1.22 times the sum of their covalent radii plus 0.1 Å, and hollows of different stacking aren't told apart. Wavenumbers are with the slab held still, so by the reduced mass the stretch of a bond to one of its atoms is too low, by up to about half where that atom is much the lighter. The layer is held still too, so the stretch of a heavy atom's bond to one of its light atoms can be several times too low. The layer's copies are spectators, and whatever the equation names is added to them. Every structure has that same count, which stay whole on the slab but are arranged anew, and its energy is taken against the layer alone, as its own search arranged it, which needn't be the lowest way. What is added can squeeze the spectators into the rest of a small cell, which can cost more than on a wide face at this coverage. Only a metal atom that is added, bare or in a complex, may bond to spectators, and not if one of its ligands is their like. Any other bond to one counts as another species, and so as another step. Whether such a layer would form, or last at a process's temperature, isn't tested here. Each reactant and product is at its lowest found, in a cell of its own with the whole layer. But O3* was sought by landing the free molecule, so a lower form may lie behind a barrier. A path may pass through such a form, and the values still count from the given one.", "the_layer_alone_in_rev-vdW-DF2": {"copies_by_their_bonds": {"C to 1 Ru (×5)": 2, "C to 1 Ru (×4); C to 2 Ru": 1}}, "search": "The learned potential PET-MAD began 18 scans and 40 guesses with the bonds half made, and refined the lowest. DFT tried 4 of its lowest paths, and a lower one may exist. Moves between sites, of the spectators too, are taken to be faster than the step.", "known_errors": ["Against 15 barriers of small molecules on Ru, Rh, Ir and NiAl, derived from measurements (three are those of functionals that match molecular beams, one of them RPBE), the mean absolute error was 0.41 eV (46% of the mean size) in rev-vdW-DF2, 0.50 (55%) in r²SCAN+rVV10, 0.35 (39%) in optB88-vdW and 0.16 (18%) in RPBE. On average rev-vdW-DF2 put the 7 from the gas 0.56 eV (77%) too low, the 5 splittings on the surface 0.29 eV (31%) too low and the 3 recombinations 0.28 eV (22%) too high. In rev-vdW-DF2, 29 differences between them of over 0.2 eV (0.87 on average) were 58% off, and 86% had the right sign. So rev-vdW-DF2 missed our pass mark (0.2 eV and 25%, with differences under 50% off and 85% right in sign). RPBE met it. Trends between faces are barely tested. No measured case had a halogen, a precursor or a large ligand, or was on Mo or a silicide.", "That check is of clean faces. Among spectators only two values were checked, water's binding among O on Ru and CO's barrier to burning among O on Rh (with 0.44 of a layer, against the measured 0.5), and the mean absolute error was 0.18 eV (20% of the mean size) in rev-vdW-DF2, 0.33 (37%) in r²SCAN+rVV10, 0.18 (21%) in optB88-vdW and 0.27 (30%) in RPBE. These are too few for a pass.", "A lower arrangement may exist. A fragment that is no step's reactant has seldom had such a start.", "Of 161 random states and tops on covered faces, a search twice as long from another seed found one lower by over 0.1 eV for 29 (18%), by 1.12 eV at most, and only a higher one for 25. It found one for 1 of the 2 that had none.", "In 14 random cases with no spin in the narrower cells, VASP's r²SCAN+rVV10 gave the saddles' heights over their two ends within 0.008 eV of this program's on average (1.0% of their mean size), and 0.04 eV at worst."], "outcome": "On the lowest proposed path DFT found no saddle, and its start relaxed straight to the products. The top is no stationary point: DFT relaxed it with its reacting coordinates held where PET-MAD's path was highest, and with springs on any other bond within the adsorbate that was about to part.", "top_above_the_free_molecule_eV": {"covered": {"rev-vdW-DF2": -3.78, "r²SCAN+rVV10": -4.2, "optB88-vdW": -3.91, "RPBE": -2.61, "range": "1.59 eV, 44% of their mean size (0.42 eV without RPBE)", "signs": "agree"}}, "top_above_the_products_eV": {"covered": {"rev-vdW-DF2": 2.77, "r²SCAN+rVV10": 2.89, "optB88-vdW": 2.78, "RPBE": 2.91, "range": "0.14 eV, 5% of their mean size (0.12 eV without RPBE)"}}, "entrance": "PET-MAD pressed the molecule through the layer onto the slab and lifted it off in several ways, and DFT relaxed only the highest point of the lowest one or two, with the height of its centre held and springs that keep its bonds from stretching far, which can raise it. A point whose layer then moved by over 0.8 Å is passed over, so the easiest way in may be lower. It lay 4.9 Å from the slab, and at -0.72 eV against the free molecule in rev-vdW-DF2. So no clear barrier over the gas was seen, but the potential may hide one further in. The layer moved by up to 0.4 Å in that relaxation, so a point further in may lie higher.", "rates": {"about": "By transition-state theory, at kT/h over the highest in free energy of the top and the two sides, with no tunnelling, diffusion or count of equivalent paths. Where two fragments meet, a constant is per site, and is to be multiplied by both coverages. The adsorbate's atoms vibrate harmonically on a rigid slab, with imaginary modes and those under 50 cm⁻¹ raised to that, which understates the entropy of what is loosely bound. They leave out the layer's own vibrations and the entropy of its arrangements. The reactants apart have no energy here, so no rise to them is counted.", "°C": [200, 300, 400], "backward": {"rev-vdW-DF2_zero_point_change_to_the_top_eV": -0.03, "rev-vdW-DF2_prefactor_over_the_top_at_300_°C_per_s": "5.1e+12", "log10_rate_constant_per_s": {"rev-vdW-DF2": [-16.5, -11.4, -7.8], "r²SCAN+rVV10": [-17.8, -12.5, -8.7], "optB88-vdW": [-16.6, -11.5, -7.9], "RPBE": [-18.0, -12.6, -8.8], "range": [1.5, 1.2, 1.0], "range_without_RPBE": [1.3, 1.1, 0.9]}}}, "in_rev-vdW-DF2": {"apart": {"O*": "O to 3 Ru", "O2*": "O to 1 Ru (×2)"}, "along_the_path": {"top": {"eV_against_the_top_on_the_structures_mesh": 0.0, "parting_O1–O2_Å": 1.51, "bonded": "O to 1 Ru (×3)"}, "after": {"eV_against_the_top_on_the_structures_mesh": -1.42, "parting_O1–O2_Å": 2.8, "bonded": "O to 1 Ru (×3)"}}, "at_the_top": {"bonds_to_the_slab_Å": {"O1–Ru(s)": [1.99], "O2–Ru(s)": [2.21], "O3–Ru(s)": [2.0]}, "own_bonds_Å": {"O1–O2": 1.51, "O2–O3": 1.5}, "bader_charge_e": -1.14, "bader_charges_e": {"O1": -0.49, "O2": -0.17, "O3": -0.47}, "work_function_eV": {"the_layer_alone": 3.84, "with_it": 4.01}, "wavenumbers_cm-1": "461i 97 140 187 272 361 470 501 580", "to_the_nearest_spectators_Å": ["O1–H(l) 2.28", "O1–H(l) 2.43", "O2–C(l) 3.10"], "structure_Å": "O1 0.00 0.00 1.83; O2 -0.22 -1.49 1.92; O3 1.12 -2.16 1.81; Ru(s) 0.34 0.45 -0.07; Ru(s) -0.94 -1.88 -0.13; Ru(s) 1.72 -1.96 -0.08; H(l) -1.66 1.45 2.41; H(l) 2.35 0.07 2.42; C(l) -2.50 -3.59 2.07"}}, "notes": ["O3* has no energy on this layer, as no state was found in which both stay whole, with no bond between them that would count as another species.", "Some of the clean face's values are from a cell of another width."], "doubts": ["Some of these results are doubtful; see the notes after them."], "notes_on_the_results": {"doubts": ["In rev-vdW-DF2 3 of 5 starts of O2* didn't stay as they were. The lowest of those became 2 O*, 3.17 eV below the given state, which may be short-lived."]}, "run_times": ["a search for a fragment's layers with the learned potential PET-MAD (217 atoms): 6,153 s on 16 vCPUs (AMD EPYC).", "anneals by molecular dynamics, and relaxations with a learned potential, and not DFT (139 atoms): 61 s on one shared H100.", "relaxations with a learned potential, and not DFT (139 atoms): 2 s on one shared H100.", "rev-vdW-DF2 relaxation of a slab in our DFT code, 4 runs (139 atoms): 289 to 749 s each on 16 vCPUs (AMD EPYC).", "rev-vdW-DF2 single point on a slab in our DFT code, with a search for lower electronic states, 4 runs (139 to 142 atoms): 71 to 1,580 s each on 16 vCPUs (AMD EPYC, Intel Xeon).", "a search for a fragment's poses with the learned potential PET-MAD (103 atoms): 929 s on 16 vCPUs (AMD EPYC).", "a search for a step's saddles with the learned potential PET-MAD, 2 runs (103 to 142 atoms): 1,444 to 1,810 s each on 16 vCPUs (AMD EPYC, Intel Xeon).", "a search for a fragment's poses among spectators with the learned potential PET-MAD (142 atoms): 1,922 s on 16 vCPUs (Intel Xeon).", "rev-vdW-DF2 search for a saddle and its ends in our DFT code, with the learned potential PET-MAD choosing the steps (142 atoms): 815 s on 16 vCPUs (Intel Xeon).", "r²SCAN+rVV10 single point on a slab in our DFT code, with a search for lower electronic states, 2 runs (139 to 142 atoms): 331 to 377 s each on 16 vCPUs (AMD EPYC).", "optB88-vdW single point on a slab in our DFT code, with a search for lower electronic states, 2 runs (139 to 142 atoms): 136 to 137 s each on 16 vCPUs (AMD EPYC, Intel Xeon).", "RPBE single point on a slab in our DFT code, with a search for lower electronic states, 2 runs (139 to 142 atoms): 64 to 131 s each on 16 vCPUs (AMD EPYC, Intel Xeon).", "rev-vdW-DF2 force constants of an adsorbate by finite differences in our DFT code (142 atoms): 1,238 s on 16 vCPUs (Intel Xeon)."]}